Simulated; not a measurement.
{"formula": "Mg3ZnO4", "space_group": "Pmmm", "property": "surface energy and band edges", "of": {"face": "(1 0 2)", "termination": "Mg3ZnO4, with Mg3ZnO4 at 2.11 Å beneath it as cut"}, "method": {"name": "r²SCAN on a slab, with HSE06 for the band edges that are marked so", "program": "dft", "known_error": "In our tests on ten faces, ionisation energies were on average 0.4 eV off in HSE06 and 0.8 in r²SCAN, and up to 1.1 and 1.7 too low (MgO), and seven faces' affinities 0.3 and 0.4 eV off on average, and up to 0.9 and 1.2; the surface energy is untested."}, "notes": ["The band edges are the crystal's own, and leave out the face's states in the gap.", "The cut breaks 16.8 Mg–O (2.09 to 2.11 Å) and 5.6 Zn–O (2.13 Å) bonds per nm², for the two new faces together.", "The slab is bare and stoichiometric. A learned potential (PET-OMat) chose its cut and starting positions, from which r²SCAN relaxed it, with its middle held. A reconstruction may have been missed.", "The remaining notes are on the crystal's structure and ground state.", "The gap in r²SCAN is typically 20 to 30% too narrow, by our tests."], "values": {"surface_energy_J_per_m2": 1.02, "ionisation_energy_eV": 4.94, "electron_affinity_eV": 1.17, "ionisation_energy_hse06_eV": 5.72, "electron_affinity_hse06_eV": 0.84, "gap_at_face_eV": 3.21, "empty_surface_states_below_conduction_bottom_eV": 0.56, "tensile_surface_stress_averaged_over_directions_N_per_m": 3.7, "outer_atoms_move_out_from_slab_middle_A": {"O": 0.02, "Mg": -0.02, "Zn": -0.03}}, "structure": {"cell": {"a": 2.988, "b": 4.219, "c": 5.968}, "sites": [["Mg", "1a", 0, 0, 0], ["Mg", "2t", 0.5, 0.5, 0.2501], ["Zn", "1c", 0, 0, 0.5], ["O", "1e", 0, 0.5, 0], ["O", "1g", 0, 0.5, 0.5], ["O", "2s", 0.5, 0, 0.2447]], "relaxed_in": "r²SCAN", "starting_structure": "a calculated one from the Alexandria database", "slab": {"atoms": 64, "thickness_A": 16.9, "surface_cell": {"a": 4.22, "b": 8.45, "gamma": 90.0}}}, "ground_state": {"method": "r²SCAN", "program": "dft", "energy_above_hull_meV_per_atom": 23, "magnetic_order": "none"}, "run_times": {"this_property": ["The learned potential PET-OMat, first guess at the structure, which DFT may not use (8 atoms): 10 s on 4 vCPUs (Intel Xeon).", "The learned potential PET-OMat, screening and relaxations of candidate slabs, 3 runs (at most 128 atoms): from 24 s (1 face) to 2.6 min (13 faces) on 16 vCPUs, summing to 3.8 min.", "r²SCAN single point, 9 runs: from 9 s (8 atoms, 180 k-points) to 92 s (40 atoms, 28 k-points, cell with vacuum) on 4 vCPUs (Intel Xeon), summing to 5.6 min.", "r²SCAN single point, 4 runs (cell with vacuum): from 6 s (40 atoms, 15 k-points) to 34 s (64 atoms, 20 k-points) on 16 vCPUs, summing to 69 s.", "r²SCAN relaxation in a fixed cell, 6 runs (cell with vacuum): from 12 s (64 atoms, 8 k-points, 3 steps) to 25 s (40 atoms, 8 k-points, 4 steps) on 16 vCPUs, summing to 2.0 min.", "r²SCAN single point with band energies, 3 runs (cell with vacuum): from 24 s (64 atoms, 20 k-points, bands at 33 k-points) to 72 s (64 atoms, 15 k-points, bands at 26 k-points) on 16 vCPUs, summing to 2.4 min.", "r²SCAN single point with band energies (8 atoms, 108 k-points, bands at 1 k-point): 6 s on 4 vCPUs (Intel Xeon).", "HSE06 single point with band energies (8 atoms, 108 k-points, bands at 4 k-points): 12 s on 16 vCPUs (Intel Xeon).", "HSE06 single point, 3 runs (cell with vacuum): from 13 s (24 atoms, 15 k-points) to 57 s (48 atoms, 9 k-points) on 16 vCPUs, summing to 94 s.", "Together these used 3.4 vCPU-hours.", "These runs were for 3 cuts of its faces together."]}}